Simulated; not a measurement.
{"formula": "GdBi2AuO6", "space_group": "P2/m", "property": "phonon spectrum", "method": {"name": "harmonic phonons by finite displacements in r²SCAN", "program": "The DFT code for the forces and phonopy 4.13 for the interpolation, with our own scripts for the force constants and sums", "known_error": "In our tests of r²SCAN on magnetic insulators, mostly with a U, the highest optical frequency at Γ, without any longitudinal shift, was typically 1% from the measured one and at worst 35% (17 crystals), and the entropy, which lacks the spins' part, up to 22% too low (4)."}, "notes": ["The force constants are from frozen waves at 8 distinct wavevectors, on a superlattice that is at least 7 Å across.", "The LO–TO splitting is from Born charges and ε∞ found by perturbation theory with PBEsol, on the crystal as relaxed in PBEsol, so the longitudinal modes and the highest frequency are less sure than the rest.", "The optical frequencies at Γ are without the shift of the longitudinal modes.", "On a superlattice under 10 Å across the displacements may be off by 5% or more, since it has few of the long waves on which they rest.", "The sums over the modes are given whether or not the crystal survives to each temperature, and leave out anharmonicity, thermal expansion and the spins' part.", "An instability between the calculated wavevectors could be missed, as could a weak one to a uniform strain.", "The Debye temperature is that of a Debye spectrum with the same mean frequency, and can lie far from the usual one, which rests on the sound waves.", "The dispersion's lines are in the reciprocal axes of the conventional cell, and run from Γ up to the wave that doubles the primitive cell. A point with * is interpolated, which is least sure for the lowest branches, and can make a real mode imaginary. At ζ = 0 the longitudinal modes have their shift for that direction. On a superlattice under 10 Å across, a low mode with * can be off by half or more, as one was in our test of HfVGe.", "Wavevectors q are in the reciprocal axes of the conventional cell.", "The vibrations are calculated without spin–orbit coupling, which can shift them with such heavy atoms.", "The remaining notes are on the crystal's structure and ground state.", "The gap in r²SCAN is typically 20 to 30% too narrow, by our tests.", "r²SCAN can choose the wrong magnetic order, or give one to a crystal that really has none."], "structure": {"cell": {"a": 3.929, "b": 5.606, "c": 6.921, "beta": 98.76}, "sites": [["Gd", "1a", 0, 0, 0], ["Bi", "2n", 0.4028, 0.5, 0.7413], ["Au", "1c", 0, 0, 0.5], ["O", "2j", 0.5, 0.2613, 0], ["O", "4o", 0.0638, 0.2399, 0.2942]], "relaxed_in": "r²SCAN", "starting_structure": "a calculated one, made by putting other elements into a structure from the Materials Project or the Crystallography Open Database and relaxing it with the learned potential PET-OMat"}, "values": {"has_imaginary_modes": false, "highest_frequency_cm-1": 625, "optical_frequencies_at_gamma_cm-1": [75, 76, 90, 94, 96, 101, 150, 150, 162, 213, 246, 257, 269, 278, 309, 331, 367, 375, 398, 399, 427, 452, 514, 539, 553, 598, 611], "highest_longitudinal_frequency_at_gamma_cm-1": 616, "frequencies_at_zone_boundary_cm-1": {"q = (0, 0, 1/2)": [23, 36, 55, 70, 76, 82, 91, 117, 124, 126, 154, 162, 209, 226, 263, 289, 299, 313, 323, 327, 386, 395, 421, 432, 521, 534, 548, 564, 608, 625], "q = (0, 1/2, 0)": [35, 50, 67, 68, 74, 87, 99, 117, 125, 130, 160, 180, 182, 242, 286, 315, 318, 321, 336, 354, 385, 401, 437, 455, 462, 504, 523, 586, 597, 621], "q = (1/2, 0, 0)": [52, 65, 75, 78, 98, 104, 108, 113, 124, 125, 152, 156, 180, 214, 266, 273, 292, 315, 328, 332, 355, 425, 427, 471, 494, 505, 536, 539, 555, 597], "q = (0, 1/2, 1/2)": [58, 69, 73, 75, 85, 90, 106, 109, 128, 134, 151, 182, 208, 222, 264, 283, 286, 349, 351, 375, 382, 402, 449, 455, 455, 469, 547, 587, 596, 611], "q = (1/2, 1/2, 0)": [60, 68, 75, 82, 82, 85, 104, 122, 130, 139, 145, 155, 219, 256, 262, 280, 286, 323, 365, 365, 379, 401, 424, 458, 471, 495, 527, 542, 559, 592], "q = (1/2, 0, 1/2)": [70, 71, 73, 92, 99, 103, 103, 105, 107, 122, 168, 169, 175, 232, 234, 287, 288, 323, 337, 338, 355, 408, 424, 440, 486, 523, 529, 558, 570, 592], "q = (1/2, 1/2, 1/2)": [70, 72, 76, 79, 92, 102, 102, 118, 122, 124, 142, 149, 203, 211, 244, 268, 339, 340, 343, 344, 394, 408, 423, 448, 460, 508, 532, 555, 563, 587]}, "dispersion_cm-1": {"(ζ, 0, 0)": {"ζ = 0": [0, 0, 0, 76, 89, 94, 96, 99, 114, 149, 151, 162, 213, 246, 257, 278, 309, 331, 359, 367, 375, 399, 427, 446, 452, 514, 539, 553, 600, 611], "ζ = 1/4*": [39, 40, 68, 75, 84, 104, 105, 109, 115, 136, 153, 170, 191, 254, 254, 265, 318, 320, 336, 343, 361, 423, 427, 453, 475, 520, 525, 554, 564, 609], "ζ = 1/2": [52, 65, 75, 78, 98, 104, 108, 113, 124, 125, 152, 156, 180, 214, 266, 273, 292, 315, 328, 332, 355, 425, 427, 471, 494, 505, 536, 539, 555, 597]}, "(0, ζ, 0)": {"ζ = 0": [0, 0, 0, 75, 76, 90, 94, 101, 115, 150, 155, 162, 213, 246, 257, 269, 286, 331, 354, 367, 398, 399, 406, 427, 452, 539, 553, 593, 598, 611], "ζ = 1/4*": [22, 28, 70, 76, 78, 79, 89, 99, 126, 141, 154, 176, 208, 253, 263, 266, 300, 344, 357, 360, 376, 399, 432, 434, 453, 528, 537, 593, 595, 616], "ζ = 1/2": [35, 50, 67, 68, 74, 87, 99, 117, 125, 130, 160, 180, 182, 242, 286, 315, 318, 321, 336, 354, 385, 401, 437, 455, 462, 504, 523, 586, 597, 621]}, "(0, 0, ζ)": {"ζ = 0": [0, 0, 0, 75, 76, 91, 94, 96, 102, 149, 160, 162, 213, 246, 257, 278, 283, 309, 340, 367, 375, 399, 408, 427, 514, 539, 551, 553, 611, 614], "ζ = 1/4*": [16, 18, 51, 72, 74, 76, 91, 111, 114, 143, 152, 165, 213, 234, 260, 282, 298, 302, 335, 344, 389, 390, 417, 430, 517, 537, 551, 558, 609, 621], "ζ = 1/2": [23, 36, 55, 70, 76, 82, 91, 117, 124, 126, 154, 162, 209, 226, 263, 289, 299, 313, 323, 327, 386, 395, 421, 432, 521, 534, 548, 564, 608, 625]}}, "density_of_states": {"bin_width_cm-1": 40, "percent_of_modes": [1, 11, 16, 9, 4, 4, 6, 6, 9, 6, 6, 4, 4, 6, 6, 2]}, "mean_frequency_cm-1": 282, "mean_frequency_by_element_cm-1": {"Gd": 121, "Bi": 109, "Au": 146, "O": 389}, "debye_temperature_of_the_mean_frequency_K": 541, "widest_gap_cm-1": 0, "zero_point_energy_meV_per_atom": 52.4, "vibrational_free_energy_meV_per_atom": {"50 K": 52, "100 K": 49, "200 K": 35, "298 K": 12, "600 K": -95, "1000 K": -295}, "vibrational_entropy_J_per_K_mol_atoms": {"50 K": 3.0, "100 K": 8.5, "200 K": 18.2, "298 K": 25.9, "600 K": 41.6, "1000 K": 53.9}, "isochoric_heat_capacity_J_per_K_mol_atoms": {"50 K": 5.4, "100 K": 10.7, "200 K": 17.5, "298 K": 20.7, "600 K": 23.7, "1000 K": 24.5}, "isochoric_specific_heat_at_298_K_J_per_g_K": 0.239, "mean_on_site_force_constant_N_per_m": {"Gd": 160, "Bi": 198, "Au": 452, "O": 159}, "rms_displacement_along_one_axis_at_298_K_Å": {"Gd": 0.078, "Bi": 0.078, "Au": 0.072, "O": 0.091}, "rms_displacement_along_one_axis_at_0_K_Å": {"Gd": 0.033, "Bi": 0.031, "Au": 0.03, "O": 0.058}, "rms_displacement_by_axis_at_298_K_Å": {"Gd": {"a": 0.08, "b": 0.073, "c": 0.08}, "Bi": {"a": 0.081, "b": 0.08, "c": 0.071}, "Au": {"a": 0.08, "b": 0.067, "c": 0.069}, "O": {"a": 0.099, "b": 0.083, "c": 0.089}}}, "ground_state": {"method": "r²SCAN", "program": "dft", "energy_above_hull_meV_per_atom": 0, "magnetic_order": "antiferromagnetic"}, "notes_on_the_results": {"notes": ["The zone's boundary is listed only where a wave doubles the cell. The softest mode there has 64% of its kinetic energy on Bi, 24% on Gd and 12% on O, and moves the atoms mostly along a.", "The spectrum has no gap wider than 6 cm⁻¹.", "The forces are those of its calculated antiferromagnetic order at 0 K."]}, "run_times": {"this_property": ["r²SCAN single point, 88 runs (spin-polarised): from 14 s (20 atoms, 96 k-points) to 3.9 min (40 atoms, 48 k-points) on 16 vCPUs, summing to 2.0 h.", "PBEsol single point (20 atoms, 36 k-points, spin-polarised): 16 s on 4 vCPUs (Intel Xeon).", "PBEsol single point (20 atoms, 144 k-points, spin-polarised): 21 s on 16 vCPUs (Intel Xeon).", "PBEsol relaxation (20 atoms, 36 k-points, spin-polarised, 7 steps): 12 s on 16 vCPUs (Intel Xeon).", "PBEsol single point with band energies, 2 runs (20 atoms, 144 k-points, spin-polarised): 21 s (bands at 20 k-points) and 38 s (bands at 79 k-points) on 16 vCPUs (Intel Xeon).", "PBEsol DFPT permittivity and Born charges with their ground state (20 atoms, 84 k-points, further k-points of its own for the field's response, spin-polarised): 81 s on 16 vCPUs (Intel Xeon).", "phonopy, phonon spectrum and thermal properties from given force constants (10 atoms): 4 s on 4 vCPUs (AMD EPYC).", "phonopy, phonon density of states from given force constants (10 atoms): 3 s on 4 vCPUs (AMD EPYC).", "phonopy, phonon dispersion from given force constants (10 atoms): 2 s on 4 vCPUs (AMD EPYC).", "Together these used 32 vCPU-hours."]}}